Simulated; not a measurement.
{"series": "Wet etching of SiF₃–NHSiH₃, with 4 further water molecules", "what_changes": "the etchant", "about": "These values are gathered from the members' own records, and the series may have further members that aren't given here. A pair of members is compared in the methods that have both. The methods disagree on it if two put it in opposite orders, each by more than any stated margin, and it's otherwise too close to tell if one is within that margin. Signs are counted likewise. A percentage is null where the mean size is within the margin. Agreement between methods doesn't show that they're right.", "quantities": [{"quantity": "the free-energy barrier at 25 °C, in kJ/mol, as the largest rise from the separate reactants, their complex or an intermediate", "methods_and_checks": ["Each cluster is a free molecule, whose name gives the bond that breaks after a dash, or as atoms 1 and 2 of its SMILES, and one step's rate isn't a film's etch rate. The functionals' values are def2-TZVPD single points by PySCF 2.15.1, in SMD water unless another continuum is named, on B3LYP-D4's structures, which a learned potential proposed, and with B3LYP-D4's vibrations. Any CCSD(T) is Psi4 1.11's DLPNO, with MP2's correction to the basis limit and ωB97M-V's solvation. The separate reactants are the cluster alone, and the etchant with its waters, each at 1 mol/L but for water, which is pure. Every method's barrier is along the path whose top is the lowest found by ωB97M-V, though it may start from a minimum beside that path, and every method's highest free energy is on that same path, which needn't be the lowest by the other methods. These calculations missed their check against measurements. ωB97M-V's barriers are 13 kJ/mol (17%) off on average for molecules in water, and order 49 of 53 clearly different pairs rightly, but its differences are about as far off as the measured ones are large. Against films' etch rates it's 27 kJ/mol (30%) off for Si, Ge and their compounds, and 44 (54%) too low for metals' oxides. It orders only 24 of 35 clear pairs of films rightly, and wrongly makes nitride faster than silica in dilute HF, and Ge slower than Si in H₂O₂.", {"for": ["OH⁻", "H₃O⁺ (hydrolysis)"], "about": "Water's own path also runs in such a bath, so a barrier above water's doesn't mean that this etchant slows the step."}, {"for": ["H₃O⁺ (hydrolysis)"], "about": "H₃O⁺ has to stay beside the bond, and one of its own few waters attacks, so its barrier is probably higher than in a bath. "}], "members": [{"member": "water", "note": "Associative. Its record lists a doubt.", "ωB97M-V": 23.1, "PBE0-D3(BJ)": 27.1, "r²SCAN-D4": 20.7, "LC-ωPBE-D3(BJ)": 26.7, "CCSD(T)": 30.5, "ωB97M-V in C-PCM": 31.0}, {"member": "OH⁻", "note": "Associative. Its record lists a doubt.", "ωB97M-V": 59.9, "PBE0-D3(BJ)": 50.1, "r²SCAN-D4": 45.5, "LC-ωPBE-D3(BJ)": 54.5, "CCSD(T)": 59.3, "ωB97M-V in C-PCM": 58.3}, {"member": "H₃O⁺ (hydrolysis)", "note": "Associative.", "ωB97M-V": 38.3, "PBE0-D3(BJ)": 41.2, "r²SCAN-D4": 37.0, "LC-ωPBE-D3(BJ)": 39.3, "ωB97M-V in C-PCM": 58.7}, {"member": "HF", "note": "Associative.", "ωB97M-V": 45.9, "PBE0-D3(BJ)": 40.8, "r²SCAN-D4": 41.3, "LC-ωPBE-D3(BJ)": 48.9, "CCSD(T)": 46.9, "ωB97M-V in C-PCM": 52.2}, {"member": "F⁻", "note": "Associative.", "ωB97M-V": 45.8, "PBE0-D3(BJ)": 40.5, "r²SCAN-D4": 34.9, "LC-ωPBE-D3(BJ)": 42.8, "CCSD(T)": 52.5, "ωB97M-V in C-PCM": 41.0}, {"member": "HF₂⁻", "note": "Associative. Its record lists a doubt.", "ωB97M-V": 33.3, "PBE0-D3(BJ)": 34.6, "r²SCAN-D4": 29.1, "LC-ωPBE-D3(BJ)": 36.4, "ωB97M-V in C-PCM": 31.6}, {"member": "H₃PO₄", "note": "Associative. Its record lists a doubt.", "ωB97M-V": 47.7, "PBE0-D3(BJ)": 42.6, "r²SCAN-D4": 40.7, "LC-ωPBE-D3(BJ)": 50.1, "ωB97M-V in C-PCM": 52.8}], "agreement": {"margin": 4.0, "all methods": {"on_each_member's_sign": {"agree": 7, "disagree": 0}, "on_each_pair's_order": {"agree": 12, "disagree": 4, "too_close_to_tell": 5}}, "PBE0-D3(BJ) against ωB97M-V": {"on_each_member's_sign": {"agree": 7, "disagree": 0}, "on_each_pair's_order": {"agree": 15, "disagree": 0, "too_close_to_tell": 6}, "mean_difference": -2.44, "mean_absolute_difference_as_percent_of_the_mean_size": 11.4, "mean_absolute_difference_in_changes_between_members_as_percent_of_their_mean_size": 43.7}, "r²SCAN-D4 against ωB97M-V": {"on_each_member's_sign": {"agree": 7, "disagree": 0}, "on_each_pair's_order": {"agree": 16, "disagree": 0, "too_close_to_tell": 5}, "mean_difference": -6.4, "mean_absolute_difference_as_percent_of_the_mean_size": 15.2, "mean_absolute_difference_in_changes_between_members_as_percent_of_their_mean_size": 40.3}, "LC-ωPBE-D3(BJ) against ωB97M-V": {"on_each_member's_sign": {"agree": 7, "disagree": 0}, "on_each_pair's_order": {"agree": 16, "disagree": 0, "too_close_to_tell": 5}, "mean_difference": 0.671, "mean_absolute_difference_as_percent_of_the_mean_size": 7.3, "mean_absolute_difference_in_changes_between_members_as_percent_of_their_mean_size": 28.1}, "ωB97M-V in C-PCM against ωB97M-V": {"on_each_member's_sign": {"agree": 7, "disagree": 0}, "on_each_pair's_order": {"agree": 13, "disagree": 3, "too_close_to_tell": 5}, "mean_difference": 4.51, "mean_absolute_difference_as_percent_of_the_mean_size": 16.3, "mean_absolute_difference_in_changes_between_members_as_percent_of_their_mean_size": 70.0}, "CCSD(T) against ωB97M-V": {"on_each_member's_sign": {"agree": 4, "disagree": 0}, "on_each_pair's_order": {"agree": 5, "disagree": 0, "too_close_to_tell": 1}, "mean_difference": 3.62, "mean_absolute_difference_as_percent_of_the_mean_size": 9.0, "mean_absolute_difference_in_changes_between_members_as_percent_of_their_mean_size": 26.9}}}, {"quantity": "the path's highest free energy above the separate reactants at 25 °C, in kJ/mol", "methods_and_checks": ["Each cluster is a free molecule, whose name gives the bond that breaks after a dash, or as atoms 1 and 2 of its SMILES, and one step's rate isn't a film's etch rate. The functionals' values are def2-TZVPD single points by PySCF 2.15.1, in SMD water unless another continuum is named, on B3LYP-D4's structures, which a learned potential proposed, and with B3LYP-D4's vibrations. Any CCSD(T) is Psi4 1.11's DLPNO, with MP2's correction to the basis limit and ωB97M-V's solvation. The separate reactants are the cluster alone, and the etchant with its waters, each at 1 mol/L but for water, which is pure. Every method's barrier is along the path whose top is the lowest found by ωB97M-V, though it may start from a minimum beside that path, and every method's highest free energy is on that same path, which needn't be the lowest by the other methods. These calculations missed their check against measurements. ωB97M-V's barriers are 13 kJ/mol (17%) off on average for molecules in water, and order 49 of 53 clearly different pairs rightly, but its differences are about as far off as the measured ones are large. Against films' etch rates it's 27 kJ/mol (30%) off for Si, Ge and their compounds, and 44 (54%) too low for metals' oxides. It orders only 24 of 35 clear pairs of films rightly, and wrongly makes nitride faster than silica in dilute HF, and Ge slower than Si in H₂O₂.", {"for": ["OH⁻", "H₃O⁺ (hydrolysis)"], "about": "Water's own path also runs in such a bath, so a barrier above water's doesn't mean that this etchant slows the step."}, {"for": ["H₃O⁺ (hydrolysis)"], "about": "H₃O⁺ has to stay beside the bond, and one of its own few waters attacks, so its barrier is probably higher than in a bath. "}], "members": [{"member": "water", "ωB97M-V": 23.1, "PBE0-D3(BJ)": 27.1, "r²SCAN-D4": 20.7, "LC-ωPBE-D3(BJ)": 26.7, "CCSD(T)": 30.5, "ωB97M-V in C-PCM": 31.0}, {"member": "OH⁻", "ωB97M-V": 30.9, "PBE0-D3(BJ)": 29.7, "r²SCAN-D4": 25.6, "LC-ωPBE-D3(BJ)": 35.4, "CCSD(T)": 35.2, "ωB97M-V in C-PCM": 23.2}, {"member": "H₃O⁺ (hydrolysis)", "ωB97M-V": 38.3, "PBE0-D3(BJ)": 41.2, "r²SCAN-D4": 37.0, "LC-ωPBE-D3(BJ)": 39.3, "ωB97M-V in C-PCM": 58.7}, {"member": "HF", "ωB97M-V": 29.2, "PBE0-D3(BJ)": 33.3, "r²SCAN-D4": 25.9, "LC-ωPBE-D3(BJ)": 34.1, "CCSD(T)": 36.9, "ωB97M-V in C-PCM": 38.1}, {"member": "F⁻", "ωB97M-V": 39.2, "PBE0-D3(BJ)": 39.2, "r²SCAN-D4": 33.5, "LC-ωPBE-D3(BJ)": 42.8, "CCSD(T)": 43.5, "ωB97M-V in C-PCM": 38.9}, {"member": "HF₂⁻", "ωB97M-V": 33.3, "PBE0-D3(BJ)": 34.6, "r²SCAN-D4": 29.1, "LC-ωPBE-D3(BJ)": 36.4, "ωB97M-V in C-PCM": 31.6}, {"member": "H₃PO₄", "ωB97M-V": 21.5, "PBE0-D3(BJ)": 23.1, "r²SCAN-D4": 17.8, "LC-ωPBE-D3(BJ)": 22.9, "ωB97M-V in C-PCM": 25.9}], "agreement": {"margin": 4.0, "all methods": {"on_each_member's_sign": {"agree": 7, "disagree": 0}, "on_each_pair's_order": {"agree": 10, "disagree": 2, "too_close_to_tell": 9}}, "PBE0-D3(BJ) against ωB97M-V": {"on_each_member's_sign": {"agree": 7, "disagree": 0}, "on_each_pair's_order": {"agree": 15, "disagree": 0, "too_close_to_tell": 6}, "mean_difference": 1.81, "mean_absolute_difference_as_percent_of_the_mean_size": 7.0, "mean_absolute_difference_in_changes_between_members_as_percent_of_their_mean_size": 29.1}, "r²SCAN-D4 against ωB97M-V": {"on_each_member's_sign": {"agree": 7, "disagree": 0}, "on_each_pair's_order": {"agree": 16, "disagree": 0, "too_close_to_tell": 5}, "mean_difference": -3.7, "mean_absolute_difference_as_percent_of_the_mean_size": 12.0, "mean_absolute_difference_in_changes_between_members_as_percent_of_their_mean_size": 22.7}, "LC-ωPBE-D3(BJ) against ωB97M-V": {"on_each_member's_sign": {"agree": 7, "disagree": 0}, "on_each_pair's_order": {"agree": 14, "disagree": 0, "too_close_to_tell": 7}, "mean_difference": 3.16, "mean_absolute_difference_as_percent_of_the_mean_size": 10.3, "mean_absolute_difference_in_changes_between_members_as_percent_of_their_mean_size": 21.0}, "ωB97M-V in C-PCM against ωB97M-V": {"on_each_member's_sign": {"agree": 7, "disagree": 0}, "on_each_pair's_order": {"agree": 12, "disagree": 2, "too_close_to_tell": 7}, "mean_difference": 4.56, "mean_absolute_difference_as_percent_of_the_mean_size": 23.8, "mean_absolute_difference_in_changes_between_members_as_percent_of_their_mean_size": 129.8}, "CCSD(T) against ωB97M-V": {"on_each_member's_sign": {"agree": 4, "disagree": 0}, "on_each_pair's_order": {"agree": 5, "disagree": 0, "too_close_to_tell": 1}, "mean_difference": 5.92, "mean_absolute_difference_as_percent_of_the_mean_size": 19.4, "mean_absolute_difference_in_changes_between_members_as_percent_of_their_mean_size": 26.6}}}, {"quantity": "the free energy of the whole reaction with the neutral reagent, between separate molecules with no explicit water at 25 °C, in kJ/mol", "methods_and_checks": ["Each cluster is a free molecule, whose name gives the bond that breaks after a dash, or as atoms 1 and 2 of its SMILES, and one step's rate isn't a film's etch rate. The functionals' values are def2-TZVPD single points by PySCF 2.15.1, in SMD water unless another continuum is named, on B3LYP-D4's structures, which a learned potential proposed, and with B3LYP-D4's vibrations. Any CCSD(T) is Psi4 1.11's DLPNO, with MP2's correction to the basis limit and ωB97M-V's solvation. The separate reactants are the cluster alone, and the etchant with its waters, each at 1 mol/L but for water, which is pure.", "Against eight measured equilibria, ωB97M-V's net reactions are 28 kJ/mol (109%) too favourable for the four in which HF replaces a borate's OH, and 6 (47%) off on average for the rest.", {"for": ["HF"], "about": "Against the NBS tables (Wagman et al., J. Phys. Chem. Ref. Data 11, Suppl. 2, 1982), ωB97M-V in SMD hydrates a lone HF 14 kJ/mol (43%) too weakly, and a water 4 kJ/mol (16%) too strongly, which by itself makes the side with HF too high."}], "members": [{"member": "water", "ωB97M-V": -30.4, "PBE0-D3(BJ)": -28.5, "r²SCAN-D4": -34.3, "LC-ωPBE-D3(BJ)": -26.5, "CCSD(T)": -30.7, "ωB97M-V in C-PCM": -35.9}, {"member": "HF", "ωB97M-V": -42.2, "PBE0-D3(BJ)": -39.2, "r²SCAN-D4": -49.1, "LC-ωPBE-D3(BJ)": -36.0, "CCSD(T)": -45.0, "ωB97M-V in C-PCM": -45.2}, {"member": "H₃PO₄", "ωB97M-V": -6.0, "PBE0-D3(BJ)": -4.5, "r²SCAN-D4": -9.4, "LC-ωPBE-D3(BJ)": -3.5, "CCSD(T)": -8.1, "ωB97M-V in C-PCM": -10.7}], "agreement": {"margin": 4.0, "all methods": {"on_each_member's_sign": {"agree": 2, "disagree": 0, "too_close_to_tell": 1}, "on_each_pair's_order": {"agree": 3, "disagree": 0}}, "PBE0-D3(BJ) against ωB97M-V": {"on_each_member's_sign": {"agree": 3, "disagree": 0}, "on_each_pair's_order": {"agree": 3, "disagree": 0}, "mean_difference": 2.13, "mean_absolute_difference_as_percent_of_the_mean_size": 8.1, "mean_absolute_difference_in_changes_between_members_as_percent_of_their_mean_size": 4.1}, "r²SCAN-D4 against ωB97M-V": {"on_each_member's_sign": {"agree": 3, "disagree": 0}, "on_each_pair's_order": {"agree": 3, "disagree": 0}, "mean_difference": -4.73, "mean_absolute_difference_as_percent_of_the_mean_size": 18.1, "mean_absolute_difference_in_changes_between_members_as_percent_of_their_mean_size": 9.7}, "LC-ωPBE-D3(BJ) against ωB97M-V": {"on_each_member's_sign": {"agree": 2, "disagree": 0, "too_close_to_tell": 1}, "on_each_pair's_order": {"agree": 3, "disagree": 0}, "mean_difference": 4.2, "mean_absolute_difference_as_percent_of_the_mean_size": 16.0, "mean_absolute_difference_in_changes_between_members_as_percent_of_their_mean_size": 10.2}, "CCSD(T) against ωB97M-V": {"on_each_member's_sign": {"agree": 3, "disagree": 0}, "on_each_pair's_order": {"agree": 3, "disagree": 0}, "mean_difference": -1.73, "mean_absolute_difference_as_percent_of_the_mean_size": 6.6, "mean_absolute_difference_in_changes_between_members_as_percent_of_their_mean_size": 6.9}, "ωB97M-V in C-PCM against ωB97M-V": {"on_each_member's_sign": {"agree": 3, "disagree": 0}, "on_each_pair's_order": {"agree": 3, "disagree": 0}, "mean_difference": -4.4, "mean_absolute_difference_as_percent_of_the_mean_size": 16.8, "mean_absolute_difference_in_changes_between_members_as_percent_of_their_mean_size": 6.9}}}]}